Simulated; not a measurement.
{"formula": "Hf4C2TeSe", "space_group": "P-6m2", "property": "relaxed structure and formation energy", "method": {"name": "r²SCAN", "program": "dft", "known_error": "On compounds other than oxides and halides in our tests, it missed measured formation enthalpies by 0.06 eV per atom and volumes by 1.6% on average. Its competing phases and elements may have used any of our builds. Put on one zero, their energies agreed within 0.13 meV per atom in nine of ten, but about one magnetic run in fifty ended in another state."}, "notes": ["A learned potential took the relaxation's first steps, and DFT finished it. No distortion of lower symmetry was looked for, except any that an order of spins or orbitals brings, so the crystal may be unstable against one.", "The values with spin–orbit coupling rest on a further run, with no atom moved. All the others leave it out.", "The hull is built from a list of measured and predicted phases of these elements, in the same method. Most of those were relaxed by a learned potential and then loosely by DFT, which in a few left the potential's cell as it was.", "In our tests the cohesive energies of 22 transition metals missed by 0.4 eV per atom on average, and a compound carries its elements' errors in proportion.", "The states at the Fermi level are averaged over about 0.1 eV.", "A label such as Hf1 counts that element's sites, in the structure's order.", "Our list of phases has no other structure of this formula, so none was compared."], "structure": {"cell": {"a": 3.478, "c": 12.756}, "sites": [["Hf", "2g", 0, 0, 0.3492], ["Hf", "2h", "1/3", "2/3", 0.1676], ["C", "2i", "2/3", "1/3", 0.2594], ["Te", "1a", 0, 0, 0], ["Se", "1d", "1/3", "2/3", 0.5]], "relaxed_in": "r²SCAN", "before_relaxation": {"source": "a calculated one from the Open Quantum Materials Database", "space_group": "P-6m2", "cell": {"a": 3.474, "c": 12.829}, "sites": [["Hf", "2g", 0, 0, 0.3498], ["Hf", "2h", "1/3", "2/3", 0.1677], ["C", "2i", "2/3", "1/3", 0.2595], ["Te", "1a", 0, 0, 0], ["Se", "1d", "1/3", "2/3", 0.5]]}}, "values": {"formation_energy_eV_per_atom": -1.119, "energy_above_hull_meV_per_atom": 16, "cohesive_energy_eV_per_atom": 6.8, "band_gap_eV": 0.0, "states_at_fermi_level_per_eV_per_atom": 0.17, "unenhanced_sommerfeld_coefficient_mJ_per_K2_per_mol_of_atoms": 0.39, "density_g_per_cm3": 11.74, "volume_Å3_per_atom": 16.7, "magnetic_order": "none", "formation_energy_with_spin_orbit_eV_per_atom": -1.115, "band_gap_with_spin_orbit_eV": 0.0, "states_at_fermi_level_with_spin_orbit_per_eV_per_atom": 0.17, "dimensions_of_bonding": 3, "is_polar": false, "nearest_neighbours_Å": {"Hf–C": 2.31, "Hf–Se": 2.78, "Hf–Te": 2.93}, "neighbours": {"Hf1": "3 C at 2.31 Å, 3 Se at 2.78 Å and 9 Hf (3 at 3.07 and 6 at 3.48 Å) [HfC₃Se₃ octahedron, angles 77 to 98°]", "Hf2": "3 C at 2.32 Å, 3 Te at 2.93 Å and 9 Hf (3 at 3.07 and 6 at 3.48 Å) [HfC₃Te₃ octahedron, angles 73 to 97°]", "C": "6 Hf (3 at 2.31 and 3 at 2.32 Å)", "Te": "6 Hf at 2.93 Å and 6 Te at 3.48 Å", "Se": "6 Hf at 2.78 Å"}, "lowest_mixture_of_other_formulas": [{"formula": "Hf2CSe", "space_group": "P6_3/mmc", "share_of_atoms": 0.5, "formation_energy_eV_per_atom": -1.307, "structure_is_by_analogy": true}, {"formula": "Hf6C5", "space_group": "C2/m", "share_of_atoms": 0.275, "formation_energy_eV_per_atom": -1.04, "structure_is_from": "Alexandria"}, {"formula": "HfTe2", "space_group": "P-3m1", "share_of_atoms": 0.131, "formation_energy_eV_per_atom": -0.994, "structure_is_from": "the Materials Project"}, {"formula": "Hf3Te2", "space_group": "I4/mmm", "share_of_atoms": 0.094, "formation_energy_eV_per_atom": -0.698, "structure_is_from": "the Materials Project"}], "energy_above_that_mixture_meV_per_atom": 16}, "notes_on_the_results": {"notes": ["Through its 3 C and 3 Se, Hf1 shares a face with 1 Hf, edges with 9 Hf, and corners with 9 Hf (Hf–C/Se–Hf 138 to 179°). Through its 3 C and 3 Te, Hf2 shares a face with 1 Hf, edges with 9 Hf, and corners with 9 Hf (Hf–C/Te–Hf 140 to 179°).", "The formation energy is relative to hcp Hf, graphite, trigonal Te and trigonal Se.", "No lower state came from starting with parallel spins.", "Its electrons could fill whole bands, but these overlap the next by at least 0.88 eV."]}, "run_times": {"relaxation_and_ground_state": ["The learned potential PET-MAD, first guess at the structure, which DFT may not use (8 atoms): 9 s on 4 vCPUs (Intel Xeon).", "r²SCAN single point, 5 runs (8 atoms): from 8 s (300 k-points, light settings) to 24 s (784 k-points) on 4 vCPUs (AMD EPYC), summing to 82 s.", "r²SCAN relaxation (8 atoms, 363 k-points, 6 steps): 22 s on 4 vCPUs (AMD EPYC).", "r²SCAN single point with band energies (8 atoms, 363 k-points, bands at 180 k-points): 38 s on 4 vCPUs (AMD EPYC).", "r²SCAN single point with density of states (8 atoms, 243 k-points, 1,944-point k-mesh for the density of states): 33 s on 4 vCPUs (AMD EPYC).", "r²SCAN+SOC single point with density of states (8 atoms, 243 k-points, 1,944-point k-mesh for the density of states): 34 s on 16 vCPUs (AMD EPYC).", "Together these used 21 vCPU-minutes."]}}